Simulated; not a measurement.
{"formula": "InCrF6", "space_group": "R-3", "property": "Bader charges", "method": {"name": "r²SCAN+U (U = 1 eV on Cr), with Bader's analysis of the density", "program": "our DFT code", "known_error": "In our tests on over 100 crystals, our DFT code's and VASP's mean charges of an element differed by 0.01 e in the median, and by about 0.3 e at most, in perchlorates, where our DFT code's match a calculation with all the electrons."}, "notes": ["A Bader charge is not an oxidation state: in a salt it's usually smaller, and in an alloy it also counts how the atoms share the space.", "Our own script averages the atoms' charges, and gives any maximum of the density on a bond between two like atoms of a non-metal or metalloid to those atoms.", "The remaining notes are on the crystal's structure and ground state.", "In our tests on five chlorides and bromides, the gap in r²SCAN with a U was up to 1.5 eV too narrow. We have tested no fluoride, whose gap may be several eV too narrow.", "r²SCAN+U can choose the wrong magnetic order, or give one to a crystal that really has none."], "caution": "The crystal's structure or ground state is in some doubt; see the notes after the results.", "values": {"mean_charges_e": {"In": 2.26, "Cr": 2.1, "F": -0.73}, "mean_basin_volumes_Å3": {"In": 11.1, "Cr": 7.4, "F": 14.3}}, "structure": {"cell": {"a": 5.101, "c": 13.919}, "sites": [["In", "3a", 0, 0, 0], ["Cr", "3b", 0, 0, 0.5], ["F", "18f", 0.0171, 0.3747, 0.2466]], "relaxed_in": "r²SCAN+U (U = 1 eV on Cr)", "starting_structure": "a calculated one, made by putting other elements into a structure from the Materials Project or the Crystallography Open Database and relaxing it with the learned potential PET-OMat"}, "ground_state": {"method": "r²SCAN+U", "program": "our DFT code", "energy_above_hull_meV_per_atom": 0, "magnetic_order": "ferromagnetic", "kind_of_order_is_decided_in_this_method": false}, "notes_on_the_results": {"notes": ["The remaining notes are on the crystal's structure and ground state.", "The magnetic order is undecided, since the lowest states are too close to rank with confidence.", "The gap depends on the order: in r²SCAN+U and on the same k-points, another state, with opposed spins and no net moment, has a gap that is 0.21 eV wider."]}, "run_times": {"this_property": ["Our DFT code, r²SCAN+U single point with Bader charges (8 atoms, 8×8×8 k-mesh, spin-polarised): 35 s on 4 vCPUs (AMD EPYC)."]}}